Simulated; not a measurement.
{"series": "Pb on W's site in different crystals", "what_changes": "the host, in order of its band gap", "about": "These values are gathered from the members' own records, and the series may have further members that aren't given here. A pair of members is compared in the methods that have both. The methods disagree on it if two put it in opposite orders, each by more than any stated margin, and it's otherwise too close to tell if one is within that margin. Signs are counted likewise. A percentage is null where the mean size is within the margin. Agreement between methods doesn't show that they're right.", "quantities": [{"quantity": "the donor level, at which it stops being positive, in eV below the conduction-band bottom", "methods_and_checks": ["Each member is one guest atom in a supercell at one k-point, corrected for the cell's size, and usually by a larger cell in r²SCAN, which in narrow gaps has four. With VASP its structures were searched for in PBEsol and relaxed in r²SCAN, with rVV10 where that is named. The hybrids HSE06 and DD-RSH-CAM, in our DFT code, start mainly from those and from each other's, and r²SCAN's levels are set against HSE06's band edges, so the three aren't independent. Spin–orbit coupling is left out. Where an element has several sites, members may be on different ones. A value that isn't settled is left out, and the members' own records have further doubts. On 104 measured levels r²SCAN was 14% of the gap off on average, which passed our mark. It missed on 3d metals on a site and in Ge. On 105 measured levels HSE06 was 13% of the gap off on average, which passed our mark. It missed on 3d metals on a site, on interstitials and in Ge. On 98 measured levels DD-RSH-CAM was 16% of the gap off on average, which passed our mark. It missed on 3d metals on a site, on interstitials, in Ge, on single acceptors, on interstitial hydrogen and on 3d metals. The tests of the method as it's run here weren't blind: the calculation, and our rules for which values count, were refined after results on those cases had been seen, though nothing was fitted to them. In earlier blind tests against measurement, all three passed our mark on hydrogen and missed it on single donors, and r²SCAN passed it on 3d metals and missed it on single acceptors. A level in the gap is never negative, so the tally of signs says nothing here."], "members": [{"member": "WSe2 (P6_3/mmc)", "r²SCAN+rVV10": 1.35, "HSE06": 1.42, "DD-RSH-CAM": 1.39}, {"member": "WS2 (P6_3/mmc)", "note": "None was found in HSE06 and DD-RSH-CAM.", "r²SCAN+rVV10": 1.55}]}, {"quantity": "the acceptor level, at which it turns negative, in eV above the valence-band top", "methods_and_checks": ["Each member is one guest atom in a supercell at one k-point, corrected for the cell's size, and usually by a larger cell in r²SCAN, which in narrow gaps has four. With VASP its structures were searched for in PBEsol and relaxed in r²SCAN, with rVV10 where that is named. The hybrids HSE06 and DD-RSH-CAM, in our DFT code, start mainly from those and from each other's, and r²SCAN's levels are set against HSE06's band edges, so the three aren't independent. Spin–orbit coupling is left out. Where an element has several sites, members may be on different ones. A value that isn't settled is left out, and the members' own records have further doubts. On 104 measured levels r²SCAN was 14% of the gap off on average, which passed our mark. It missed on 3d metals on a site and in Ge. On 105 measured levels HSE06 was 13% of the gap off on average, which passed our mark. It missed on 3d metals on a site, on interstitials and in Ge. On 98 measured levels DD-RSH-CAM was 16% of the gap off on average, which passed our mark. It missed on 3d metals on a site, on interstitials, in Ge, on single acceptors, on interstitial hydrogen and on 3d metals. The tests of the method as it's run here weren't blind: the calculation, and our rules for which values count, were refined after results on those cases had been seen, though nothing was fitted to them. In earlier blind tests against measurement, all three passed our mark on hydrogen and missed it on single donors, and r²SCAN passed it on 3d metals and missed it on single acceptors. A level in the gap is never negative, so the tally of signs says nothing here."], "members": [{"member": "WSe2 (P6_3/mmc)", "r²SCAN+rVV10": 0.56, "HSE06": 0.53, "DD-RSH-CAM": 0.55}, {"member": "WS2 (P6_3/mmc)", "r²SCAN+rVV10": 0.34, "HSE06": 0.22, "DD-RSH-CAM": 0.28}], "agreement": {"margin": 0.05, "all methods": {"on_each_member's_sign": {"agree": 2, "disagree": 0}, "on_each_pair's_order": {"agree": 1, "disagree": 0}}, "HSE06 against r²SCAN+rVV10": {"on_each_member's_sign": {"agree": 2, "disagree": 0}, "on_each_pair's_order": {"agree": 1, "disagree": 0}, "mean_difference": -0.075, "mean_absolute_difference_as_percent_of_the_mean_size": 16.7, "mean_absolute_difference_in_changes_between_members_as_percent_of_their_mean_size": 40.9}, "DD-RSH-CAM against r²SCAN+rVV10": {"on_each_member's_sign": {"agree": 2, "disagree": 0}, "on_each_pair's_order": {"agree": 1, "disagree": 0}, "mean_difference": -0.035, "mean_absolute_difference_as_percent_of_the_mean_size": 7.8, "mean_absolute_difference_in_changes_between_members_as_percent_of_their_mean_size": 22.7}}}, {"quantity": "formation energy from the elements at 0 K, with the Fermi level in mid-gap, in eV", "methods_and_checks": ["The guest comes from its element at 0 K, and any atom that it replaces returns to its own, so no compound limits their chemical potentials. The Fermi level is in the middle of HSE06's gap, and each method has its own lowest charge there. The elements have r²SCAN's structures and magnetic orders in each method, but for weak moments and moves worth under 0.05 eV, and any change that r²SCAN found in a larger supercell is added in each. Unless it's noted otherwise, the r²SCAN and rev-vdW-DF2 values are VASP's, shifted by our DFT code's difference from it on single points in r²SCAN. The HSE06 value comes from the same code and supercells as its levels, with no dispersion forces. The rev-vdW-DF2 value comes from single points in VASP on r²SCAN's structures and spins, at each charge within 0.5 eV of the lowest in r²SCAN. HSE06's and rev-vdW-DF2's formation energies haven't been checked against measurements."], "members": [{"member": "WSe2 (P6_3/mmc)", "note": "HSE06's value rests on elemental W, and a hybrid is poorly suited to a metal with partly filled d bands.", "r²SCAN+rVV10": 5.02, "HSE06": 5.35, "rev-vdW-DF2": 4.93}, {"member": "WS2 (P6_3/mmc)", "note": "The charge in mid-gap is −1 in r²SCAN+rVV10, −2 in HSE06, −1 in rev-vdW-DF2. HSE06's value rests on elemental W, and a hybrid is poorly suited to a metal with partly filled d bands.", "r²SCAN+rVV10": 6.48, "HSE06": 6.74, "rev-vdW-DF2": 6.36}], "agreement": {"margin": 0.1, "all methods": {"on_each_member's_sign": {"agree": 2, "disagree": 0}, "on_each_pair's_order": {"agree": 1, "disagree": 0}}, "HSE06 against r²SCAN+rVV10": {"on_each_member's_sign": {"agree": 2, "disagree": 0}, "on_each_pair's_order": {"agree": 1, "disagree": 0}, "mean_difference": 0.295, "mean_absolute_difference_as_percent_of_the_mean_size": 5.1, "mean_absolute_difference_in_changes_between_members_as_percent_of_their_mean_size": 4.8}, "rev-vdW-DF2 against r²SCAN+rVV10": {"on_each_member's_sign": {"agree": 2, "disagree": 0}, "on_each_pair's_order": {"agree": 1, "disagree": 0}, "mean_difference": -0.105, "mean_absolute_difference_as_percent_of_the_mean_size": 1.8, "mean_absolute_difference_in_changes_between_members_as_percent_of_their_mean_size": 2.1}}}]}